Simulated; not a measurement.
{"formula": "Ba3WO6", "space_group": "P2_1/c", "property": "Bader charges", "method": {"name": "r²SCAN, with Bader's analysis of the density", "program": "our DFT code", "known_error": "In our tests on over 100 crystals, our DFT code's and VASP's mean charges of an element differed by 0.01 e in the median, and by about 0.3 e at most, in perchlorates, where our DFT code's match a calculation with all the electrons."}, "notes": ["A Bader charge is not an oxidation state: in a salt it's usually smaller, and in an alloy it also counts how the atoms share the space.", "Our own script averages the atoms' charges, and gives any maximum of the density on a bond between two like atoms of a non-metal or metalloid to those atoms.", "The values leave out spin–orbit coupling.", "The remaining notes are on the crystal's structure and ground state.", "In a wide-gap oxide of Ti, V, Nb, Ta, Mo or W, the gap in r²SCAN is typically 0 to 15% below the measured edge of absorption, by our tests."], "values": {"mean_charges_e": {"Ba": 1.58, "W": 3.14, "O": -1.31}, "mean_basin_volumes_Å3": {"Ba": 23.8, "W": 8.7, "O": 14.9}}, "structure": {"cell": {"a": 6.153, "b": 6.293, "c": 10.643, "beta": 124.6}, "sites": [["Ba", "2a", 0, 0, 0], ["Ba", "4e", 0.2588, 0.0385, 0.7479], ["W", "2d", 0.5, 0, 0.5], ["O", "4e", 0.2006, 0.0383, 0.2911], ["O", "4e", 0.2904, 0.6759, 0.0413], ["O", "4e", 0.3897, 0.2515, 0.0584]], "relaxed_in": "r²SCAN", "starting_structure": "a calculated one from the Alexandria database"}, "ground_state": {"method": "r²SCAN", "program": "our DFT code", "energy_above_hull_meV_per_atom": 27, "magnetic_order": "none"}, "notes_on_the_results": {"notes": ["The remaining notes are on the crystal's structure and ground state.", "The crystal lies 27 meV per atom above another structure of this formula, one built by analogy with a form of Sr₃WO₆, in space group P1."]}, "run_times": {"this_property": ["Our DFT code, r²SCAN single point with Bader charges (20 atoms, 120 k-points): 15 s on 16 vCPUs (AMD EPYC)."]}}